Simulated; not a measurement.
{"formula": "FeCuSb2", "space_group": "P-3m1", "property": "orbital make-up of the electronic states", "method": {"name": "r²SCAN, with Löwdin's projections of the states", "program": "our DFT code", "known_error": "In our tests on 61 crystals, our DFT code and VASP agreed within 0.05 eV on a centre and 1 point on a share nine times in ten, but another choice of orbitals often changes a share by 10 to 60% of itself, and typically moves a centre by 0.1 eV, or by 0.3 for an early metal's d and 0.7 for a metal's p."}, "notes": ["Our DFT code projects the states on free atoms' orbitals, made orthogonal by Löwdin's method, and our own script averages over energy, so counts and shares are approximate.", "A shell's centre is the mean energy of the middle 80% of its filled states, over all its element's atoms, and its marks are the means around their 10% and 90% points. Its count includes its share of the bonds, so a formally empty shell has one too.", "Energies are from the Fermi level, and states are counted down to −12 eV, or −17 for Sb 5s and Sb 5p. A shell may have gaps between its marks, so its centre is a mean and needn't be a level. Weight in a distant band can pull a mark far out, and the centre too.", "Densities of states are of both spins, and are converged to about 5%, except beside narrow peaks and in dips. Those at the Fermi level are averaged over about 0.1 eV, so beside a steep edge they take in its tail.", "The rest of the states lies in shells that aren't named, such as most elements' outer s, or in no orbital, as between the atoms. Most metals' empty p shells aren't projected on, so their neighbours' counts and shares take in part of that weight.", "These states are calculated without spin–orbit coupling, which would split Sb 5p.", "The remaining notes are on the crystal's structure and ground state.", "r²SCAN puts the magnetic metals Cr, Fe and Co too low in energy beside many of their compounds, so one that has been made can seem unstable, most of all where that element is among its competing phases.", "r²SCAN can give a metal moments that are too large, or that the real one lacks, and can choose the wrong order."], "caution": "The crystal's structure or ground state is in some doubt; see the notes after the results.", "values": {"filled_shells": {"Fe 3d": {"electrons_per_atom": 6.8, "centre_eV": -2.89, "lower_mark_eV": -4.6, "upper_mark_eV": -0.7}, "Cu 3d": {"electrons_per_atom": 9.7, "centre_eV": -3.37, "lower_mark_eV": -4.3, "upper_mark_eV": -2.3}, "Sb 5s": {"electrons_per_atom": 1.8, "centre_eV": -9.62, "lower_mark_eV": -11.6, "upper_mark_eV": -3.9}, "Sb 5p": {"electrons_per_atom": 3.6, "centre_eV": -3.55, "lower_mark_eV": -6.6, "upper_mark_eV": -0.8}}, "states_at_the_fermi_level_per_eV_per_atom": 0.51, "mean_states_per_eV_per_atom_in_ranges_from_the_fermi_level": {"−1.5 to 0 eV": 0.59, "−0.3 to 0 eV": 0.56, "0 to 0.3 eV": 0.41, "0 to 1.5 eV": 0.61}, "shares_at_the_fermi_level_percent": {"Fe 3d": 42, "Sb 5p": 37, "Cu 3d": 8, "Sb 5s": 4, "the rest": 8}, "states_at_the_fermi_level_per_eV_per_atom_of_its_element": {"Fe 3d": 0.86, "Cu 3d": 0.17, "Sb 5s": 0.041, "Sb 5p": 0.38}}, "structure": {"cell": {"a": 4.151, "c": 5.18}, "sites": [["Fe", "1a", 0, 0, 0], ["Cu", "1b", 0, 0, 0.5], ["Sb", "2d", "1/3", "2/3", 0.2342]], "relaxed_in": "r²SCAN", "starting_structure": "a calculated one from the Alexandria database"}, "ground_state": {"method": "r²SCAN", "program": "our DFT code", "energy_above_hull_meV_per_atom": 90, "magnetic_order": "antiferromagnetic"}, "notes_on_the_results": {"notes": ["Within 1.5 eV of the Fermi level the density of states, per eV and atom and averaged over about 0.1 eV, is highest (0.84) at +0.80 eV. Within 1.5 eV of the Fermi level it is lowest (0.37) at +0.20 eV.", "The remaining notes are on the crystal's structure and ground state.", "In its magnetic order, a distortion strains the crystal by up to 0.7% and shifts atoms by up to 0.02 Å, which is averaged out in the structure that is given."]}, "run_times": {"this_property": ["Our DFT code, r²SCAN single point with density of states (8 atoms, 10×10×10 k-mesh, 18×18×18 k-mesh for the density of states, spin-polarised): 4.1 min on 16 vCPUs (Intel Xeon)."]}}